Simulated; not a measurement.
{"fragment": "Ir(acac)3", "formula": "IrC15H21O6", "covered_by": "O*, 10 in the cell, or 5.5 a nm²", "abbreviations": {"acac": "acetylacetonate, C5H7O2"}, "face": "Ir(211)", "about": "Part of a network of reactions for the thermal atomic layer deposition of Ir on itself. The slab was cut from the crystal at rev-vdW-DF2's lattice (a = 3.859 Å), and is 8.5 Å thick, with its lowest 50% of atoms held. It has (111) terraces three atoms wide, between (100) steps. In rev-vdW-DF2's tests of this slab with Cl, CO and an adatom, a finer k-mesh than the energies' moved an energy of adsorption by up to 0.008 eV (0.4%), a wider cell (where the site was the same) by 0.009 eV (0.5%), and more held layers by 0.02 eV (1.2%), where the percentages are of those energies' mean size.", "method": "Plane-wave PAW DFT in our DFT code. rev-vdW-DF2 made the structures and vibrations, from starts that learned potentials proposed, and r²SCAN+rVV10, optB88-vdW and RPBE are single points on those structures. optB88-vdW is close kin to rev-vdW-DF2, so their agreement shows little. RPBE has no dispersion, so it binds large fragments too weakly, to the slab and to each other. A star marks what is adsorbed. Energies are electronic, with no zero-point energy unless they say so. PET-MAD ran with D3 dispersion. The slab is Ir120, with its lowest 60 atoms held, in a cell of 1.82 nm² by 30 Å, with a dipole correction. Its k-mesh is 2×2 shifted for structures and 2×2 shifted for energies, which are extrapolated from a Gaussian smearing of 0.2 eV. Each energy had a search for lower electronic states. rev-vdW-DF2's also tested for a magnet, and the other methods have spin only where it found one. In a bond or a structure the slab's atoms are marked (s) and the layer's (l), and z is from the slab's highest atom under the layer alone. Atoms count as bonded within 1.22 times the sum of their covalent radii plus 0.1 Å, and hollows of different stacking aren't told apart. Wavenumbers are with the slab held still, so by the reduced mass the stretch of a bond to one of its atoms is too low, by up to about half where that atom is much the lighter. The layer is held still too, so the stretch of a heavy atom's bond to one of its light atoms can be several times too low. The layer's copies are spectators, and whatever the equation names is added to them. Every structure has that same count, which stay whole on the slab but are arranged anew, and its energy is taken against the layer alone, as its own search arranged it, which needn't be the lowest way. What is added can squeeze the spectators into the rest of a small cell, which can cost more than on a wide face at this coverage. Only a metal atom that is added, bare or in a complex, may bond to spectators, and not if one of its ligands is their like. Any other bond to one counts as another species, and so as another step. Whether such a layer would form, or last at a process's temperature, isn't tested here.", "the_layer_alone_in_rev-vdW-DF2": {"copies_by_their_bonds": {"O to 2 Ir": 9, "O to 3 Ir": 1}}, "known_errors": ["Against 9 binding energies of H, O and small molecules on Ru, Rh and Ir, derived from measurements, the mean absolute error was 0.33 eV (29% of the mean size) in rev-vdW-DF2, 0.49 (43%) in r²SCAN+rVV10, 0.33 (29%) in optB88-vdW and 0.29 (25%) in RPBE. In rev-vdW-DF2, all of them were too strong. RPBE's error is mostly that of NH₃ and two alkanes, which it binds too weakly or not at all. In rev-vdW-DF2, 7 differences between them of over 0.2 eV (0.61 on average) were 25% off, and 100% had the right sign. So rev-vdW-DF2 missed our pass mark (0.2 eV and 25%, with differences under 50% off and 85% right in sign). Trends between faces are barely tested. No measured case had a halogen, a precursor or a large ligand, or was on Mo or a compound.", "In all 26 whole reactions that were checked against tabulated enthalpies (of metal halides, carbonyls and RuO₄), all four methods put the way from the gaseous precursor to the film too far uphill, by a mean 1.6 to 1.9 eV a molecule (47% to 57% of the mean size). Their spread doesn't show this error, and how it's shared among the steps is unknown.", "That check is of clean faces. Among spectators only two values were checked, water's binding among O on Ru and CO's barrier to burning among O on Rh (with 0.44 of a layer, against the measured 0.5), and the mean absolute error was 0.18 eV (20% of the mean size) in rev-vdW-DF2, 0.33 (37%) in r²SCAN+rVV10, 0.18 (21%) in optB88-vdW and 0.27 (30%) in RPBE. These are too few for a pass.", "A lower arrangement may exist. A fragment that is no step's reactant has seldom had such a start.", "Of 161 random states and tops on covered faces, a search twice as long from another seed found one lower by over 0.1 eV for 29 (18%), by 1.12 eV at most, and only a higher one for 25. It found one for 1 of the 2 that had none.", "In 14 random cases with no spin in the narrower cells, VASP's r²SCAN+rVV10 gave the saddles' heights over their two ends within 0.008 eV of this program's on average (1.0% of their mean size), and 0.04 eV at worst."], "search": "The learned potential PET-MAD relaxed 56 starts, and then 48 changes to the lowest. The starts brought the free molecule down onto the layer or into a hole in it, or took its poses from the clean face, so a lower form may lie behind a barrier. Another learned potential relaxed the lowest again. DFT relaxed 6 of the proposed structures.", "reaction": "Ir(acac)3(g) → Ir(acac)3*", "its_energy_eV": {"covered": {"rev-vdW-DF2": -2.08, "r²SCAN+rVV10": -2.83, "optB88-vdW": -2.29, "RPBE": 1.4, "range": "4.23 eV, 197% of their mean size (0.75 eV without RPBE)", "signs": "differ, but only by RPBE's"}, "clean": {"rev-vdW-DF2": -3.22, "r²SCAN+rVV10": -3.99, "optB88-vdW": -3.32, "RPBE": -0.34}}, "rise_from_the_clean_face_eV": {"rev-vdW-DF2": 1.15, "r²SCAN+rVV10": 1.16, "optB88-vdW": 1.03, "RPBE": 1.74, "range": "0.71 eV, 56% of their mean size (0.13 eV without RPBE)", "signs": "agree"}, "in_rev-vdW-DF2": {"bonded": "C to 1 Ir (×3); O to 1 Ir", "bonded_on_the_clean_face": "C to 1 Ir (×3); O to 1 Ir", "bonds_to_the_slab_Å": {"C8–Ir(s)": [2.25], "C20–Ir(s)": [2.15], "O21–Ir(s)": [2.13], "C22–Ir(s)": [2.18]}, "own_bonds_Å": {"C2–C6": 1.5, "Ir1–O7": 2.01, "C6–O7": 1.27, "C6–C8": 1.46, "C8–C10": 1.46, "C10–C11": 1.5, "Ir1–O15": 2.01, "C10–O15": 1.27, "C16–C20": 1.5, "Ir1–O21": 2.05, "C20–O21": 1.41, "C20–C22": 1.45, "C22–C24": 1.46, "C24–C25": 1.49, "Ir1–O29": 2.02, "C24–O29": 1.27, "C30–C34": 1.5, "Ir1–O35": 2.01, "C34–O35": 1.29, "C34–C36": 1.4, "C36–C38": 1.4, "C38–C39": 1.5, "Ir1–O43": 2.01, "C38–O43": 1.29}, "bader_charge_e": 0.36, "bader_charges_e": {"Ir1": 1.58, "C2": 0.01, "C6": 0.79, "O7": -1.04, "C8": -0.14, "C10": 0.78, "C11": 0.01, "O15": -1.04, "C16": 0.03, "C20": 0.41, "O21": -0.96, "C22": -0.12, "C24": 0.81, "C25": 0.01, "O29": -1.04, "C30": 0.02, "C34": 0.72, "O35": -1.06, "C36": -0.04, "C38": 0.72, "C39": 0.03, "O43": -1.05}, "work_function_eV": {"the_layer_alone": 6.59, "with_it": 4.43}, "wavenumbers_cm-1": "17i 30 37 47 54 64 69 81 81 83 106 106 126 132 142 166 179 185 195 200 206 210 221 239 248 253 257 264 274 280 299 309 320 336 347 377 420 422 441 451 469 480 519 524 539 597 615 633 637 650 652 678 688 694 779 780 812 816 878 912 927 929 947 965 975 990 992 998 1005 1005 1010 1016 1017 1019 1022 1093 1162 1185 1194 1213 1230 1266 1335 1336 1338 1339 1351 1353 1379 1384 1395 1395 1400 1402 1404 1413 1419 1421 1422 1424 1426 1431 1453 1479 1497 1515 1523 1530 2923 2923 2928 2953 2954 2960 2978 2983 2988 2996 3002 3009 3014 3024 3032 3046 3049 3057 3058 3059 3114", "to_the_nearest_spectators_Å": ["H18–O(l) 2.37", "H28–O(l) 2.42", "O7–O(l) 2.58"], "structure_Å": "Ir1 0.00 0.00 3.50; C2 -1.93 -3.61 2.41; H3 -1.66 -4.49 1.80; H4 -2.08 -3.94 3.45; H5 -2.88 -3.19 2.06; C6 -0.86 -2.56 2.42; O7 -1.24 -1.40 2.76; C8 0.52 -2.92 2.14; H9 0.68 -4.01 2.16; C10 1.69 -2.22 2.66; C11 3.04 -2.83 2.50; H12 3.00 -3.84 2.09; H13 3.64 -2.20 1.81; H14 3.56 -2.83 3.47; O15 1.65 -1.12 3.31; C16 1.68 3.12 2.03; H17 1.55 4.18 1.76; H18 2.53 2.72 1.46; H19 1.92 3.04 3.10; C20 0.43 2.34 1.75; O21 0.58 0.94 1.77; C22 -0.88 2.86 2.09; H23 -0.93 3.94 2.33; C24 -1.92 2.13 2.82; C25 -3.32 2.64 2.82; H26 -3.81 2.41 3.78; H27 -3.88 2.10 2.03; H28 -3.37 3.71 2.58; O29 -1.69 1.12 3.54; C30 2.30 2.45 6.14; H31 2.44 2.44 7.22; H32 3.28 2.31 5.65; H33 1.93 3.43 5.82; C34 1.36 1.37 5.68; O35 1.15 1.37 4.41; C36 0.81 0.48 6.61; H37 1.08 0.63 7.65; C38 -0.07 -0.59 6.35; C39 -0.58 -1.44 7.48; H40 -1.68 -1.41 7.49; H41 -0.29 -2.49 7.31; H42 -0.19 -1.11 8.45; O43 -0.51 -0.95 5.19; Ir(s) 0.50 -2.55 -0.08; Ir(s) -0.59 2.87 -0.07; Ir(s) -0.06 0.17 -0.11; O(l) 3.34 0.86 0.23; O(l) -3.13 5.13 0.65; O(l) -2.04 -0.18 0.64"}, "run_times": ["a search for a fragment's layers with the learned potential PET-MAD (158 atoms): 4,424 s on 16 vCPUs (AMD EPYC).", "anneals by molecular dynamics, and relaxations with a learned potential, and not DFT (130 atoms): 106 s on one shared H100.", "relaxations with a learned potential, and not DFT, 2 runs (130 to 173 atoms): 1 to 4 s each on one shared H100.", "rev-vdW-DF2 relaxation of a slab in our DFT code, 11 runs (130 to 173 atoms): 204 to 3,762 s each on 16 vCPUs (AMD EPYC, Intel Xeon).", "rev-vdW-DF2 single point on a slab in our DFT code, with a search for lower electronic states, 3 runs (130 atoms): 193 to 606 s each on 16 vCPUs (AMD EPYC, Intel Xeon).", "a search for a fragment's poses with the learned potential PET-MAD (163 atoms): 3,095 s on 16 vCPUs (AMD EPYC).", "a search for a fragment's poses among spectators with the learned potential PET-MAD (173 atoms): 1,421 s on 16 vCPUs (AMD EPYC).", "r²SCAN+rVV10 single point on a slab in our DFT code, with a search for lower electronic states, 2 runs (130 to 173 atoms): 275 to 369 s each on 16 vCPUs (AMD EPYC).", "optB88-vdW single point on a slab in our DFT code, with a search for lower electronic states, 2 runs (130 to 173 atoms): 222 to 268 s each on 16 vCPUs (Intel Xeon).", "RPBE single point on a slab in our DFT code, with a search for lower electronic states, 2 runs (130 to 173 atoms): 205 to 253 s each on 16 vCPUs (Intel Xeon).", "a run of our DFT code that needed more memory (173 atoms): 1,643 s on 16 vCPUs (Intel Xeon).", "rev-vdW-DF2 single point on a slab in our DFT code, with a search for lower electronic states (173 atoms): 514 s on 32 vCPUs (Intel Xeon).", "rev-vdW-DF2 force constants of an adsorbate by finite differences in our DFT code, 8 runs (173 atoms): 1,820 to 3,032 s each on 16 vCPUs (AMD EPYC, Intel Xeon)."]}